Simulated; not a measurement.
{"formula": "Cu2HgSnSeS3", "space_group": "Cm", "property": "point defect", "of": {"defect": "La on Hg's site"}, "method": {"name": "HSE06 supercell at one k-point, with the atoms held where r²SCAN left them after a search in PBEsol, and corrected for its size", "program": "VASP 6.6.1, with our DFT code for the band gap and the permittivities, and pydefect 0.10.1 for the correction", "known_error": "Twenty donors' levels were 0.13 eV from measured ones on average, but the eight deeper than 0.1 eV were 0.3 off and the worst 1.2; those tests had no host whose gap r²SCAN closes."}, "notes": ["Charges from +1 to −1 were calculated, in a supercell of 48 atoms whose images lie 10.5 Å apart. There, at one mean-value k-point, away from Γ, VASP relaxed eleven defect structures with PBEsol, and then, with r²SCAN, the best at each charge that the defect held. A relaxation stops, often at its first step in the second functional, once it is predicted to gain under 4 meV more in the first or 8 meV in the second, and that gain is counted. One that runs out of steps may have up to 50 meV left. The size correction (after Kumagai and Oba) uses a static permittivity of 14.2 to 17.0 by axis, from our DFT code's perturbation theory with r²SCAN. That functional gives this crystal next to no gap, so the permittivity is a rough one, from a coarse k-mesh that avoids the points of high symmetry.", "VASP then ran HSE06 on two of the defect's structures and on the perfect cell, with the atoms held. Those are the states that were stable in r²SCAN or might become so, with any other spin that lay lowest in PBEsol but that neither of the two could hold, and the hybrid hasn't tested any other charge. The valence-band top is the perfect cell's highest level, moved by r²SCAN's step from its k-point to the true top, and the gap of 0.6 eV is HSE06's by our DFT code. Spin–orbit coupling is left out, and may narrow that gap by up to a few tenths of an eV.", "Where La has a partly filled d or f shell, its levels are less sure, since its structures and spins come from semilocal functionals, and a hybrid too can misplace such a shell.", "A shallow level's depth isn't the hybrid's own, since the model takes its mass and permittivity from the study in r²SCAN.", "The remaining notes are on the crystal's structure and ground state.", "r²SCAN puts Cu's and Ag's filled d levels too high, so such a compound's gap is typically 0.6 to 1.1 eV too narrow, and can close."], "caution": "Some of these results are doubtful; see the notes after them.", "structure": {"cell": {"a": 7.993, "b": 7.996, "c": 6.811, "beta": 125.59}, "sites": [["Cu", "4b", 0, 0.2354, 0], ["Hg", "2a", 0.4927, 0, 0.4815], ["Sn", "2a", 0.9855, 0, 0.4834], ["Se", "2a", 0.3779, 0, 0.7762], ["S", "2a", 0.8892, 0, 0.7654], ["S", "4b", 0.351, 0.2607, 0.2053]], "relaxed_in": "r²SCAN", "starting_structure": "a calculated one from the Open Quantum Materials Database"}, "values": {"host_band_gap_eV": 0.62, "stable_charges": [1, 0], "transition_levels": [{"charges": "+1/0", "above_valence_band_eV": 0.62, "below_conduction_band_eV": 0.0, "kind": "shallow donor"}]}, "ground_state": {"method": "r²SCAN", "program": "our DFT code", "energy_above_hull_meV_per_atom": 26, "magnetic_order": "none"}, "notes_on_the_results": {"notes": ["As the Fermi level rises through the gap, the defect's charge goes from +1 to 0. (+1/0) is shallow: no deeper state of its electron was found, and a hydrogen-like model with a calculated band mass of 0.1 free-electron masses binds it by under 0.01 eV. No negative state was found to be stable in the gap.", "Counting from the valence-band top, the study from r²SCAN's energies, in the same gap, has (+1/0) shallow, under 0.01 eV from the conduction-band bottom by a hydrogen-like model.", "At a charge of +1, it has 3 S at 2.72 to 2.84 Å and 1 Se at 3.00 Å, where Hg had 3 S at 2.58 Å and 1 Se at 2.65 Å, and lies 0.7 Å off the site.", "With so narrow a gap in r²SCAN the bands are far from parabolic, so the band mass is rough, and so is a shallow level's depth. Only the nearest neighbours are listed, so longer bonds may be left out.", "In r²SCAN the crystal's bands meet or nearly do, so its step to the valence-band top is rough."]}, "run_times": {"this_property": ["Our DFT code, r²SCAN single point (8 atoms, 60 k-points): 6 s on 4 vCPUs (AMD EPYC).", "Our DFT code, HSE06 single point with band energies, 2 runs (8 atoms, 80 k-points): 1.7 min (bands at 5 k-points) and 2.6 min (bands at 2 k-points) on 16 vCPUs (Intel Xeon).", "Our DFT code, HSE06 single point (8 atoms, 80 k-points): 80 s on 16 vCPUs (Intel Xeon).", "Our DFT code, r²SCAN single point with band energies (8 atoms, 5×5×5 k-mesh, bands at 4 k-points): 12 s on 4 vCPUs (AMD EPYC).", "Our DFT code, r²SCAN DFPT permittivity and Born charges with their ground state (8 atoms, 48 k-points): 3.1 min on 16 vCPUs (Intel Xeon).", "Our DFT code, r²SCAN DFPT Γ-point phonons with their ground state (8 atoms, 48 k-points): 11 min on 16 vCPUs (Intel Xeon).", "pydefect, finite-size charge corrections, 11 runs: 2 s each on 4 vCPUs, summing to 22 s.", "Its runs, timed or not, include those on the perfect crystal, and the semilocal search for the defect's structures."]}}